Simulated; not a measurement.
{"formula": "GaP", "space_group": "F-43m", "property": "point defect", "of": {"defect": "Mg on Ga's site"}, "method": {"name": "HSE06 supercell at one k-point, with the atoms relaxed from where r²SCAN left them after a search in PBEsol, and corrected for its size, with r²SCAN's changes of energy in a larger supercell of 128 atoms", "program": "VASP 6.6.1, with our DFT code for the band gap and the permittivities, and pydefect 0.10.1 for the correction", "known_error": "Only two deep acceptors' levels were checked, which were 0.06 and 0.13 eV deeper than measured; those tests had no larger supercell and no relaxation in the hybrid."}, "notes": ["Charges from +1 to −1 were calculated, in a supercell of 54 atoms whose images lie 11.6 Å apart. There, at one mean-value k-point, away from Γ, VASP relaxed eight defect structures with PBEsol, and then, with r²SCAN, the best at each charge that the defect held. A relaxation stops, often at its first step in the second functional, once it is predicted to gain under 4 meV more in the first or 8 meV in the second, and that gain is counted. One that runs out of steps may have up to 50 meV left. The size correction (after Kumagai and Oba) uses a static permittivity of 11.4.", "Only the nearest neighbours are listed, so longer bonds may be left out.", "A shallow level's depth isn't the hybrid's own, since the model takes its mass and permittivity from the study in r²SCAN.", "The remaining notes are on the crystal's structure and ground state.", "The gap in r²SCAN is typically 20 to 30% too narrow, by our tests."], "caution": "Some of these results are doubtful; see the notes after them.", "values": {"host_band_gap_eV": 2.27, "stable_charges": [0, -1], "transition_levels": [{"charges": "0/-1", "above_valence_band_eV": 0.06, "below_conduction_band_eV": 2.21, "kind": "shallow acceptor"}]}, "measured": ["Measured on GaP (F-43m): defect level above the valence band 59.9 meV (for Mg, acceptor).", "Measured on GaP (zincblende, F-43m): defect level above the valence band 0.0599 eV (for Mg, shallow acceptor, Ga site).", "Measured on GaP (F-43m): defect level above the valence band 0.06 eV (for Mg, acceptor).", "Measured on GaP (F-43m): defect level above the valence band 60 meV (for Mg, acceptor, Ga site, low temperature)."], "structure": {"cell": {"a": 5.452}, "sites": [["Ga", "4a", 0, 0, 0], ["P", "4c", 0.25, 0.25, 0.25]], "relaxed_in": "r²SCAN", "starting_structure": "a measured one from the Crystallography Open Database"}, "ground_state": {"method": "r²SCAN", "program": "our DFT code", "energy_above_hull_meV_per_atom": 0, "magnetic_order": "none"}, "notes_on_the_results": {"notes": ["VASP then relaxed the perfect cell and three of the defect's structures in HSE06, on the same lattice. The perfect cell's atoms hardly moved. The valence-band top is the perfect cell's highest level, moved by r²SCAN's step from its k-point to the true top, and the gap of 2.3 eV is HSE06's by our DFT code.", "With r²SCAN, VASP also relaxed the states that are stable or nearly so in a larger supercell, of 128 atoms whose images lie 15.4 Å apart, and corrected them likewise. That changed their energies by −0.04 eV at −1. HSE06 wasn't run in that cell, and its energies at those charges are given the same changes.", "As the Fermi level rises through the gap, the defect's charge goes from 0 to −1. (0/−1) is shallow: no deeper state of its hole was found, and a hydrogen-like model with a calculated band mass of 0.57 free-electron masses binds it by roughly 0.059 eV. No positive state was found to be stable in the gap (though the crossing (+1/−1) lies only 0.42 eV inside the valence band).", "Counting from the valence-band top, the study from r²SCAN's energies, in the same gap, has (0/−1) shallow, about 0.059 eV from the valence-band top by a hydrogen-like model.", "At a charge of −1, it has 4 P at 2.43 Å, where Ga had 4 P at 2.36 Å.", "In HSE06 some of the charge is in a band at a charge of 0, so that state is left out.", "The defect's own relaxation in HSE06 gained 0.02 eV at +1 and 0.00 eV at −1.", "These further numbers aren't settled. A state at a charge of 0 isn't counted, since some of the charge is in a band. If it is counted, then by HSE06's own states, at +1, 0 and −1, (0/−1) lies 0.23 eV above the valence-band top. The energy of so spread a hole depends on the cell. At its one k-point, the perfect crystal's highest filled level lies 0.12 eV below the valence-band top, and the hole gains up to 0.12 eV by exchange with itself."]}, "run_times": {"this_property": ["Our DFT code, r²SCAN single point (2 atoms, 6×6×6 k-mesh): 5 s on 4 vCPUs (Intel Xeon).", "Our DFT code, HSE06 single point with band energies (2 atoms, 6×6×6 k-mesh, bands at 2 k-points): 8 s on 16 vCPUs (AMD EPYC).", "Our DFT code, r²SCAN single point with band energies (2 atoms, 432 k-points, bands at 4 k-points): 2 s on 4 vCPUs (AMD EPYC 9R45).", "Our DFT code, r²SCAN DFPT Γ-point phonons, permittivity and Born charges with their ground state (2 atoms, 7×7×7 k-mesh, 12×12×12 k-mesh for the density and further k-points of its own for the field's response): 9 s on 4 vCPUs (Intel Xeon 6975P-C).", "pydefect, finite-size charge corrections, 10 runs: 2 to 3 s each on 4 vCPUs (AMD EPYC), summing to 23 s.", "Its runs, timed or not, include those on the perfect crystal, and the semilocal search for the defect's structures."]}}